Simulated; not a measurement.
{"formula": "Ti4Co7Ge6", "space_group": "Im-3m", "property": "magnetic ground state among collinear orders", "method": {"name": "r²SCAN", "program": "dft", "known_error": "On metals of V to Ni other than oxides and halides in our tests, it told rightly whether a magnet has a net moment or is an antiferromagnet in 82 of 96, made strong magnets' net moments 14% too large on average, and gave moments to 13 of 22 that have no magnetic order. Its competing phases and elements may have used one too. Put on one zero, their energies agreed within 0.13 meV per atom in nine of ten, but about one magnetic run in fifty ended in another state."}, "notes": ["The moments are spins alone, and a site's is that within a sphere whose radius is about 0.4 of its atom's shortest bond.", "A label such as Co1 counts that element's sites, in the structure's order.", "The polarisation is averaged over about 0.1 eV.", "Moments that are too large can reverse the polarisation's sign, as they do in iron.", "r²SCAN puts the magnetic metals Cr, Fe and Co too low in energy beside many of their compounds, so one that has been made can seem unstable, most of all where that element is among its competing phases.", "In our tests r²SCAN made most magnetic metals' net moments too large, a few by over half. A weak moment can be several times too large, and even a large one may not be real."], "caution": "Some of these results are doubtful; see the notes after them.", "values": {"magnetic_order": "ferrimagnetic", "kind_of_order_is_decided_in_this_method": true, "net_moment_μB_per_formula_unit": 0.95, "magnetisation_T": 0.05, "site_moments_μB": {"Ti": 0.04, "Co1": -0.04, "Co2": [0.77, -1.06]}, "spin_polarisation_at_fermi_level_percent": 88, "list_of_orders": [{"order": "the ground state's order (spins opposed in 2/3 of the Co2–Co2 pairs at 2.68 Å, none at 3.80 Å and none at 5.37 Å)", "energy_meV_per_magnetic_atom": -13.7}, {"order": "spins opposed in 2/3 of the Co2–Co2 pairs at 2.68 Å, 1/3 at 3.80 Å and 1/3 at 5.37 Å", "energy_meV_per_magnetic_atom": -9.2}, {"order": "spins opposed in half of the Co2–Co2 pairs at 2.68 Å, all at 3.80 Å and none at 5.37 Å (0.6 μB on Co)", "energy_meV_per_magnetic_atom": -7.6}, {"order": "spins opposed in half of the Co2–Co2 pairs at 2.68 Å, 2/3 at 3.80 Å and 2/3 at 5.37 Å (0.3 to 0.8 μB on Co)", "energy_meV_per_magnetic_atom": -6.2}, {"order": "parallel spins (0.1 μB on Co)", "energy_meV_per_magnetic_atom": 0}]}, "structure": {"cell": {"a": 7.613}, "sites": [["Ti", "8c", 0.25, 0.25, 0.25], ["Co", "2a", 0, 0, 0], ["Co", "12d", 0.25, 0, 0.5], ["Ge", "12e", 0.3117, 0, 0]], "relaxed_in": "r²SCAN", "starting_structure": "a calculated one from the Materials Project"}, "ground_state": {"method": "r²SCAN", "program": "dft", "energy_above_hull_meV_per_atom": 30}, "notes_on_the_results": {"notes": ["By their coarse meshes of k-points, the list's energies can be several meV off.", "Spins are opposed in 2/3 of the Co2–Co2 pairs at 2.69 Å and in none at 3.81 Å.", "This is the lowest state found from 11 collinear starts. The list's distances and energies, per magnetic atom, are from rougher runs with fewer k-points, on the structure relaxed from parallel spins. With the two compared states relaxed and with the full k-points, this state lies 18.8 meV per magnetic atom below parallel spins. The list leaves out further states, from −5.0 up. The atoms that count as magnetic here are 6/7 of the Co.", "In its magnetic order, a distortion strains the crystal by up to 0.3% and shifts atoms by up to 0.02 Å, which is averaged out in the structure that is given.", "The minority spin has a gap of 0.22 eV, with the Fermi level within 0.05 eV of its upper edge."]}}